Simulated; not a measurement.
{"formula": "Y2Hf3Ge4", "space_group": "P4_12_12", "property": "orbital make-up of the electronic states", "method": {"name": "r²SCAN, with Löwdin's projections of the states", "program": "our DFT code", "known_error": "In our tests on 61 crystals, our DFT code and VASP agreed within 0.05 eV on a centre and 1 point on a share nine times in ten, but another choice of orbitals often changes a share by 10 to 60% of itself, and typically moves a centre by 0.1 eV, or by 0.3 for an early metal's d and 0.7 for a metal's p."}, "notes": ["Our DFT code projects the states on free atoms' orbitals, made orthogonal by Löwdin's method, and our own script averages over energy, so counts and shares are approximate.", "A shell's centre is the mean energy of the middle 80% of its filled states, over all its element's atoms, and its marks are the means around their 10% and 90% points. Its count includes its share of the bonds, so a formally empty shell has one too.", "Energies are from the Fermi level, and states are counted down to −17 eV. A shell may have gaps between its marks, so its centre is a mean and needn't be a level. Weight in a distant band can pull a mark far out, and the centre too.", "Densities of states are of both spins, and are converged to about 5%, except beside narrow peaks and in dips. Those at the Fermi level are averaged over about 0.1 eV, so beside a steep edge they take in its tail.", "The rest of the states lies in shells that aren't named, such as most elements' outer s, or in no orbital, as between the atoms. Most metals' empty p shells aren't projected on, so their neighbours' counts and shares take in part of that weight.", "The d shell of Y is wide enough to take in part of the neighbours' states, so its weight in the filled states and at the Fermi level can be too high.", "These states are calculated without spin–orbit coupling, which would split Hf 5d."], "caution": "The crystal's structure or ground state is in some doubt; see the notes after the results.", "structure": {"cell": {"a": 7.374, "c": 13.513}, "sites": [["Y", "8b", -0.0003, 0.3388, 0.0316], ["Hf", "4a", 0.6693, 0.6693, 0], ["Hf", "8b", 0.0042, 0.16, 0.6252], ["Ge", "8b", 0.0334, 0.703, 0.9316], ["Ge", "8b", 0.1307, 0.1986, 0.8237]], "relaxed_in": "r²SCAN", "starting_structure": "a calculated one from the Materials Cloud three-dimensional crystals database, as copied in the data set Massive Atomic Diversity"}, "values": {"filled_shells": {"Y 4d": {"electrons_per_atom": 2.1, "centre_eV": -2.29, "lower_mark_eV": -7.4, "upper_mark_eV": -0.3}, "Hf 5d": {"electrons_per_atom": 3.1, "centre_eV": -2.13, "lower_mark_eV": -6.7, "upper_mark_eV": -0.3}, "Ge 4s": {"electrons_per_atom": 1.3, "centre_eV": -8.93, "lower_mark_eV": -10.3, "upper_mark_eV": -6.2}, "Ge 4p": {"electrons_per_atom": 3.0, "centre_eV": -2.82, "lower_mark_eV": -5.2, "upper_mark_eV": -1.2}}, "states_at_the_fermi_level_per_eV_per_atom": 0.58, "mean_states_per_eV_per_atom_in_ranges_from_the_fermi_level": {"−1.5 to 0 eV": 0.53, "−0.3 to 0 eV": 0.58, "0 to 0.3 eV": 0.56, "0 to 1.5 eV": 0.4}, "shares_at_the_fermi_level_percent": {"Hf 5d": 59, "Y 4d": 29, "Ge 4p": 7, "Ge 4s": 1, "the rest": 5}, "states_at_the_fermi_level_per_eV_per_atom_of_its_element": {"Y 4d": 0.74, "Hf 5d": 1.02, "Ge 4s": 0.009, "Ge 4p": 0.096}}, "ground_state": {"method": "r²SCAN", "program": "our DFT code", "energy_above_hull_meV_per_atom": 0, "magnetic_order": "ferromagnetic", "kind_of_order_is_decided_in_this_method": false}, "notes_on_the_results": {"notes": ["Within 1.5 eV of the Fermi level the density of states, per eV and atom and averaged over about 0.1 eV, is highest (0.82) at −0.85 eV. It stays above half of that from −1.08 to +0.68 eV. Within 1.5 eV of the Fermi level it is lowest (0.15) at +1.00 eV.", "The remaining notes are on the crystal's structure and ground state.", "The magnetic order is undecided, since the lowest states are too close to rank with confidence. DFT often gives a metal weak moments that the real one lacks, so this one's may not be real."]}, "run_times": {"this_property": ["Our DFT code, r²SCAN single point with density of states, 2 runs (36 atoms, 405-point k-mesh for the density of states, spin-polarised): 17 min (75 k-points) and 35 min (256 k-points) on 16 vCPUs (AMD EPYC)."]}}